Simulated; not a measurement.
{"formula": "FeTi4S8", "space_group": "C2/m", "property": "relaxed structure and formation energy", "method": {"name": "r²SCAN", "program": "dft", "known_error": "On magnetic metals in our tests, it missed measured formation enthalpies by 0.08 eV per atom and volumes by 2% on average. Its competing phases and elements may have used any of our builds. Put on one zero, their energies agreed within 0.13 meV per atom in nine of ten, but about one magnetic run in fifty ended in another state."}, "notes": ["A learned potential took the relaxation's first steps, and DFT finished it. No distortion of lower symmetry was looked for, except any that an order of spins or orbitals brings, so the crystal may be unstable against one.", "The hull is built from a list of measured and predicted phases of these elements, in the same method. Most of those were relaxed by a learned potential and then loosely by DFT, which in a few left the potential's cell as it was.", "In our tests the cohesive energies of 22 transition metals missed by 0.4 eV per atom on average, and a compound carries its elements' errors in proportion.", "The states at the Fermi level are averaged over about 0.1 eV.", "A label such as Ti1 counts that element's sites, in the structure's order.", "Our list of phases has no other structure of this formula, so none was compared.", "Without a U, r²SCAN can turn an insulating sulfide or selenide with moments into a metal, as r²SCAN did GaV₄S₈ in our tests, though most such metals had no gap in HSE06 either.", "r²SCAN can give a metal moments that are too large, or that the real one lacks, and can choose the wrong order."], "values": {"formation_energy_eV_per_atom": -1.426, "energy_above_hull_meV_per_atom": 0, "cohesive_energy_eV_per_atom": 5.04, "band_gap_eV": 0.0, "states_at_fermi_level_per_eV_per_atom": 0.44, "unenhanced_sommerfeld_coefficient_mJ_per_K2_per_mol_of_atoms": 1.04, "density_g_per_cm3": 3.57, "volume_Å3_per_atom": 18.03, "magnetic_order": "ferromagnetic", "kind_of_order_is_decided_in_this_method": true, "net_moment_μB_per_formula_unit": 2.39, "dimensions_of_bonding": 3, "is_polar": false, "nearest_neighbours_Å": {"Ti–S": 2.4, "Fe–S": 2.45}, "neighbours": {"Fe": "6 S (4 at 2.45 and 2 at 2.46 Å) and 2 Ti at 2.90 Å [FeS₆ octahedron]", "Ti1": "6 S (2 at 2.40, 2 at 2.45 and 2 at 2.46 Å) [TiS₆ octahedron]", "Ti2": "6 S (1 at 2.41, 2 at 2.44 and 3 at 2.46 Å) and 1 Fe at 2.90 Å [TiS₆ octahedron]", "S1": "1 Fe at 2.46 Å and 3 Ti at 2.46 Å", "S2": "3 Ti (2 at 2.40 and 1 at 2.41 Å)", "S3": "3 Ti (1 at 2.44, 1 at 2.45 and 1 at 2.46 Å) and 1 Fe at 2.45 Å"}, "shortest_distances_of_other_pairs_Å": {"Ti–Ti": 3.3}, "lowest_mixture_of_other_formulas": [{"formula": "FeTi3S6", "space_group": "R-3", "share_of_atoms": 0.513, "formation_energy_eV_per_atom": -1.397, "structure_is_from": "the Materials Project"}, {"formula": "FeTi6S12", "space_group": "C2/m", "share_of_atoms": 0.487, "formation_energy_eV_per_atom": -1.448, "structure_is_by_analogy": true}], "energy_above_that_mixture_meV_per_atom": -4}, "measured": ["Measured at an unlisted temperature: a = 11.424 Å, b = 6.844 Å, c = 8.231 Å and β = 133.94° (Takahashi and Yamada, Journal of Solid State Chemistry, 1973; COD 9012119). The relaxed volume is 1.2% larger. Only the cell is compared, since that entry's coordinates are uncertain.", "Measured: volume 17.82 Å³/atom (diffraction)."], "structure": {"cell": {"a": 11.51, "b": 6.867, "c": 8.221, "beta": 133.82}, "sites": [["Fe", "2a", 0, 0, 0], ["Ti", "4h", 0, 0.2598, 0.5], ["Ti", "4i", 0.2551, 0, 0.0065], ["S", "4i", 0.0356, 0, 0.331], ["S", "4i", 0.459, 0, 0.6675], ["S", "8j", 0.2091, 0.2481, 0.1684]], "relaxed_in": "r²SCAN", "before_relaxation": {"source": "a calculated one from the Materials Project", "space_group": "C2/m", "cell": {"a": 11.106, "b": 6.8, "c": 8.026, "beta": 133.18}, "sites": [["Fe", "2a", 0, 0, 0], ["Ti", "4h", 0, 0.2616, 0.5], ["Ti", "4i", 0.2613, 0, 0.0066], ["S", "4i", 0.0348, 0, 0.3226], ["S", "4i", 0.4505, 0, 0.6652], ["S", "8j", 0.2005, 0.2411, 0.1651]]}}, "notes_on_the_results": {"notes": ["Through its 6 S, Fe shares faces with 2 Ti, and corners with 12 Ti. Through its 6 S, Ti1 shares edges with 6 Ti, and corners with 4 Fe. Through its 6 S, Ti2 shares a face with 1 Fe, edges with 6 Ti, and corners with 2 Fe.", "The formation energy is relative to ferromagnetic bcc Fe, ω-Ti (lower in r²SCAN than its usual form) and orthorhombic S₈.", "The relaxed crystal is itself among the listed phases, one from the Materials Project, and the Materials Project or the COD lists a sample in its space group."]}, "run_times": {"relaxation_and_ground_state": ["The learned potential PET-OMat, first guess at the structure, which DFT may not use (13 atoms): 10 s on 4 vCPUs (AMD EPYC).", "r²SCAN single point (13 atoms, 45 k-points, spin-polarised): 19 s on 4 vCPUs (AMD EPYC).", "r²SCAN single point, 10 runs: from 5 s (13 atoms, 192 k-points, light settings) to 62 s (52 atoms, 48 k-points, spin-polarised, light settings) on 16 vCPUs, summing to 4.9 min.", "r²SCAN relaxation, 2 runs (spin-polarised): 30 s (13 atoms, 180 k-points, 7 steps) and 44 s (26 atoms, 96 k-points, 5 steps) on 16 vCPUs (AMD EPYC).", "r²SCAN single point with band energies, 2 runs (13 atoms, 360 k-points, spin-polarised): 25 s (bands at 10 k-points) and 42 s (bands at 242 k-points) on 16 vCPUs (AMD EPYC).", "Together these used 2.0 vCPU-hours."]}}